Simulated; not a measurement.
{"formula": "Bi2Se2S", "space_group": "Pnma", "property": "infrared spectrum", "method": {"name": "r²SCAN+rVV10, from the harmonic vibrations at Γ and the Born charges, with the response to a field in r²SCAN", "program": "dft", "known_error": "In our tests of r²SCAN on 200 measured infrared and Raman lines of 41 crystals, half of the frequencies were within 1.6% and nine in ten within 7%, soft ones worst, but no intensity was compared with a measurement."}, "notes": ["By symmetry, the optical modes are 10Ag + 5B1g + 10B2g + 5B3g, seen in Raman spectra alone; 9B1u + 4B2u + 9B3u, seen in infrared spectra alone; and 5Au, seen in neither.", "Only a few kinds of bond are examined in naming a mode's motion, so it may also stretch others.", "The lines are at their harmonic, transverse frequencies. Stability away from Γ wasn't calculated. Intensities are areas, averaged over directions and for a mole of the formula as it's written. A relative one has the largest as 100, and is null where symmetry forbids the line. Brackets give the direction of the field that is absorbed. Only the main shares of the kinetic energy are given.", "The values leave out spin–orbit coupling.", "The remaining notes are on the crystal's structure and ground state.", "Without spin–orbit coupling, the gap in r²SCAN+rVV10 of a compound of Pb, Bi or Po can be far wider than the real one, as it is in PbTe and Bi₂Te₃.", "With spin–orbit coupling a gap in r²SCAN+rVV10 is usually too narrow, so it needn't be nearer the real one than the gap without."], "caution": "Some of these results are doubtful; see the notes after them.", "values": {"infrared_active_lines": 22, "strongest_line_cm-1": 79, "its_intensity_km_per_mol": 888, "total_intensity_km_per_mol": 3230, "highest_polar_longitudinal_frequency_cm-1": 268, "lines": [{"frequency_cm-1": 14, "symmetry": "Au", "relative_intensity": null, "raman_active": false, "kinetic_energy": "Bi 74%, Se 22%"}, {"frequency_cm-1": 26, "symmetry": "B3u (∥ a)", "relative_intensity": 0, "raman_active": false, "kinetic_energy": "Bi 88%"}, {"frequency_cm-1": 34, "symmetry": "B1g", "relative_intensity": null, "raman_active": true, "kinetic_energy": "Bi 91%"}, {"frequency_cm-1": 34, "symmetry": "B2g", "relative_intensity": null, "raman_active": true, "kinetic_energy": "Bi 85%"}, {"frequency_cm-1": 37, "symmetry": "B3g", "relative_intensity": null, "raman_active": true, "kinetic_energy": "Bi 91%"}, {"frequency_cm-1": 38, "symmetry": "Ag", "relative_intensity": null, "raman_active": true, "kinetic_energy": "Bi 90%"}, {"frequency_cm-1": 41, "symmetry": "B1u (∥ c)", "relative_intensity": 0, "raman_active": false, "kinetic_energy": "Bi 80%, Se 19%"}, {"frequency_cm-1": 45, "symmetry": "B2u (∥ b)", "relative_intensity": 3, "raman_active": false, "kinetic_energy": "Bi 92%"}, {"frequency_cm-1": 45, "symmetry": "Au", "relative_intensity": null, "raman_active": false, "kinetic_energy": "Bi 93%"}, {"frequency_cm-1": 49, "symmetry": "B1u (∥ c)", "relative_intensity": 28, "raman_active": false, "kinetic_energy": "Bi 69%, Se 26%"}, {"frequency_cm-1": 50, "symmetry": "B1g", "relative_intensity": null, "raman_active": true, "kinetic_energy": "Bi 95%"}, {"frequency_cm-1": 50, "symmetry": "Ag", "relative_intensity": null, "raman_active": true, "kinetic_energy": "Bi 87%"}, {"frequency_cm-1": 51, "symmetry": "B3g", "relative_intensity": null, "raman_active": true, "kinetic_energy": "Bi 95%"}, {"frequency_cm-1": 51, "symmetry": "B3u (∥ a)", "relative_intensity": 0, "raman_active": false, "kinetic_energy": "Bi 75%, Se 21%"}, {"frequency_cm-1": 64, "symmetry": "Ag", "relative_intensity": null, "raman_active": true, "kinetic_energy": "Bi 76%, Se 24%"}, {"frequency_cm-1": 65, "symmetry": "B3u (∥ a)", "relative_intensity": 0, "raman_active": false, "kinetic_energy": "Bi 64%, Se 32%"}, {"frequency_cm-1": 66, "symmetry": "B1u (∥ c)", "relative_intensity": 35, "raman_active": false, "kinetic_energy": "Bi 72%, Se 21%"}, {"frequency_cm-1": 72, "symmetry": "B2g", "relative_intensity": null, "raman_active": true, "kinetic_energy": "Bi 82%, Se 18%"}, {"frequency_cm-1": 77, "symmetry": "B2g", "relative_intensity": null, "raman_active": true, "kinetic_energy": "Bi 74%, Se 24%"}, {"frequency_cm-1": 79, "symmetry": "B2u (∥ b)", "relative_intensity": 100, "raman_active": false, "kinetic_energy": "Se 68%, Bi 28%", "motion": "stretches Bi–Se"}, {"frequency_cm-1": 87, "symmetry": "Au", "relative_intensity": null, "raman_active": false, "kinetic_energy": "Se 74%, Bi 23%", "motion": "stretches Bi–Se"}, {"frequency_cm-1": 93, "symmetry": "B2g", "relative_intensity": null, "raman_active": true, "kinetic_energy": "Bi 80%, Se 15%"}, {"frequency_cm-1": 94, "symmetry": "Ag", "relative_intensity": null, "raman_active": true, "kinetic_energy": "Bi 73%, Se 23%"}, {"frequency_cm-1": 98, "symmetry": "B1u (∥ c)", "relative_intensity": 64, "raman_active": false, "kinetic_energy": "Bi 41%, Se 35%, S 24%", "motion": "stretches Bi–Se"}, {"frequency_cm-1": 109, "symmetry": "B1g", "relative_intensity": null, "raman_active": true, "kinetic_energy": "Se 96%", "motion": "stretches Bi–Se"}, {"frequency_cm-1": 112, "symmetry": "B3g", "relative_intensity": null, "raman_active": true, "kinetic_energy": "Se 97%", "motion": "stretches Bi–Se"}, {"frequency_cm-1": 113, "symmetry": "B3u (∥ a)", "relative_intensity": 0, "raman_active": false, "kinetic_energy": "Se 47%, Bi 30%, S 23%", "motion": "stretches Bi–Se"}, {"frequency_cm-1": 121, "symmetry": "B2g", "relative_intensity": null, "raman_active": true, "kinetic_energy": "Se 82%, Bi 18%", "motion": "stretches Bi–Se"}, {"frequency_cm-1": 122, "symmetry": "Ag", "relative_intensity": null, "raman_active": true, "kinetic_energy": "Se 82%, Bi 18%", "motion": "stretches Bi–Se"}, {"frequency_cm-1": 133, "symmetry": "Au", "relative_intensity": null, "raman_active": false, "kinetic_energy": "Se 95%", "motion": "stretches Bi–Se"}, {"frequency_cm-1": 133, "symmetry": "B3g", "relative_intensity": null, "raman_active": true, "kinetic_energy": "Se 90%", "motion": "stretches Bi–Se"}, {"frequency_cm-1": 134, "symmetry": "B2u (∥ b)", "relative_intensity": 5, "raman_active": false, "kinetic_energy": "Se 96%", "motion": "stretches Bi–Se"}, {"frequency_cm-1": 134, "symmetry": "B1g", "relative_intensity": null, "raman_active": true, "kinetic_energy": "Se 90%", "motion": "stretches Bi–Se"}, {"frequency_cm-1": 140, "symmetry": "B3u (∥ a)", "relative_intensity": 23, "raman_active": false, "kinetic_energy": "Se 78%, Bi 20%", "motion": "stretches Bi–Se"}, {"frequency_cm-1": 140, "symmetry": "Ag", "relative_intensity": null, "raman_active": true, "kinetic_energy": "Se 80%", "motion": "stretches Bi–Se"}, {"frequency_cm-1": 145, "symmetry": "B1u (∥ c)", "relative_intensity": 3, "raman_active": false, "kinetic_energy": "Se 84%", "motion": "stretches Bi–Se"}, {"frequency_cm-1": 148, "symmetry": "B3u (∥ a)", "relative_intensity": 0, "raman_active": false, "kinetic_energy": "Se 75%", "motion": "stretches Bi–Se"}, {"frequency_cm-1": 149, "symmetry": "B1u (∥ c)", "relative_intensity": 0, "raman_active": false, "kinetic_energy": "Se 71%, S 16%", "motion": "stretches Bi–Se"}, {"frequency_cm-1": 154, "symmetry": "B2g", "relative_intensity": null, "raman_active": true, "kinetic_energy": "Se 70%, Bi 20%", "motion": "stretches Bi–Se"}, {"frequency_cm-1": 167, "symmetry": "Ag", "relative_intensity": null, "raman_active": true, "kinetic_energy": "Se 81%, Bi 16%", "motion": "stretches Bi–Se"}, {"frequency_cm-1": 171, "symmetry": "B3u (∥ a)", "relative_intensity": 18, "raman_active": false, "kinetic_energy": "Se 52%, S 34%", "motion": "stretches Bi–Se"}, {"frequency_cm-1": 171, "symmetry": "B2g", "relative_intensity": null, "raman_active": true, "kinetic_energy": "Se 86%", "motion": "stretches Bi–Se"}, {"frequency_cm-1": 174, "symmetry": "Ag", "relative_intensity": null, "raman_active": true, "kinetic_energy": "Se 77%, Bi 19%", "motion": "stretches Bi–Se"}, {"frequency_cm-1": 177, "symmetry": "B1u (∥ c)", "relative_intensity": 2, "raman_active": false, "kinetic_energy": "Se 67%, Bi 20%", "motion": "stretches Bi–Se"}, {"frequency_cm-1": 180, "symmetry": "B2g", "relative_intensity": null, "raman_active": true, "kinetic_energy": "Se 76%, Bi 22%", "motion": "stretches Bi–Se"}, {"frequency_cm-1": 187, "symmetry": "Au", "relative_intensity": null, "raman_active": false, "kinetic_energy": "S 88%", "motion": "stretches Bi–S"}, {"frequency_cm-1": 189, "symmetry": "B2u (∥ b)", "relative_intensity": 52, "raman_active": false, "kinetic_energy": "S 87%", "motion": "stretches Bi–S"}, {"frequency_cm-1": 192, "symmetry": "B1u (∥ c)", "relative_intensity": 3, "raman_active": false, "kinetic_energy": "S 46%, Se 39%, Bi 15%"}, {"frequency_cm-1": 196, "symmetry": "B3u (∥ a)", "relative_intensity": 0, "raman_active": false, "kinetic_energy": "Se 55%, S 26%, Bi 19%", "motion": "stretches Bi–Se"}, {"frequency_cm-1": 200, "symmetry": "Ag", "relative_intensity": null, "raman_active": true, "kinetic_energy": "S 89%", "motion": "stretches Bi–S"}, {"frequency_cm-1": 201, "symmetry": "B2g", "relative_intensity": null, "raman_active": true, "kinetic_energy": "S 88%", "motion": "stretches Bi–S"}, {"frequency_cm-1": 208, "symmetry": "B1g", "relative_intensity": null, "raman_active": true, "kinetic_energy": "S 94%", "motion": "stretches Bi–S"}, {"frequency_cm-1": 208, "symmetry": "B3g", "relative_intensity": null, "raman_active": true, "kinetic_energy": "S 94%", "motion": "stretches Bi–S"}, {"frequency_cm-1": 241, "symmetry": "Ag", "relative_intensity": null, "raman_active": true, "kinetic_energy": "S 89%", "motion": "stretches Bi–S"}, {"frequency_cm-1": 246, "symmetry": "B2g", "relative_intensity": null, "raman_active": true, "kinetic_energy": "S 90%", "motion": "stretches Bi–S"}, {"frequency_cm-1": 254, "symmetry": "B1u (∥ c)", "relative_intensity": 19, "raman_active": false, "kinetic_energy": "S 79%", "motion": "stretches Bi–S"}, {"frequency_cm-1": 257, "symmetry": "B3u (∥ a)", "relative_intensity": 7, "raman_active": false, "kinetic_energy": "S 87%", "motion": "stretches Bi–S"}]}, "structure": {"cell": {"a": 11.651, "b": 4.084, "c": 11.366}, "sites": [["Bi", "4c", 0.0131, 0.25, 0.1656], ["Bi", "4c", 0.3387, 0.25, 0.9627], ["Se", "4c", 0.0526, 0.25, 0.6337], ["Se", "4c", 0.2217, 0.25, 0.2994], ["S", "4c", 0.3815, 0.25, 0.5546]], "relaxed_in": "r²SCAN+rVV10", "starting_structure": "a calculated one from the Materials Project"}, "ground_state": {"method": "r²SCAN+rVV10", "program": "dft", "energy_above_hull_meV_per_atom": 9, "magnetic_order": "none"}, "notes_on_the_results": {"notes": ["The Born charges, as means over directions and each element's atoms, are 5.25 for Bi, −3.31 for Se and −3.88 for S. A line's dipole needn't follow from the mean Born charges, since their principal values run from 3.21 to 7.69 for Bi, from −4.56 to −1.86 for Se and from −4.83 to −2.15 for S.", "The lowest vibration at Γ, at 14 cm⁻¹, is too near zero to tell whether the crystal would distort.", "The remaining notes are on the crystal's structure and ground state.", "The crystal lies 9 meV per atom above another structure of this formula, one built by analogy with a form of Bi₂Te₂S, in space group R-3m.", "The ground state's band edges weren't searched for again with spin–orbit coupling, so its gap with that may be too wide."]}, "run_times": {"this_property": ["r²SCAN+rVV10 finite-difference Γ-point phonons with their ground state (20 atoms, 40 k-points): 11 s on one H100 GPU.", "r²SCAN DFPT permittivity and Born charges with their ground state (20 atoms, 40 k-points, further k-points of its own for the field's response): 9.6 min on 4 vCPUs (Intel Xeon 6975P-C).", "Together these used 38 vCPU-minutes and 11 s of an H100."]}}